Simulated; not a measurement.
{"formula": "Li8N2Te", "space_group": "I4_1md", "property": "point defect", "of": {"defect": "N on Te's site"}, "method": {"name": "r²SCAN supercell at one k-point, searched from several starting structures in PBEsol, corrected for its size, and set against HSE06's band edges", "program": "VASP 6.6.1, with our DFT code for the band edges and the permittivity, and pydefect 0.10.1 for the correction"}, "notes": ["Charges from +1 to −1 were calculated, in a supercell of 88 atoms whose images lie 10.1 Å apart. There, at one mean-value k-point, away from Γ, VASP relaxed twelve defect structures with PBEsol, and then, with r²SCAN, the best at each charge that the defect held. A relaxation stops, often at its first step in the second functional, once it is predicted to gain under 4 meV more in the first or 8 meV in the second, and that gain is counted. One that runs out of steps may have up to 50 meV left. The size correction (after Kumagai and Oba) uses a static permittivity of 14.9 to 15.2 by axis.", "N₂ is taken as no richer than at 1000 K and 1 bar, and all else is at 0 K.", "The remaining notes are on the crystal's structure and ground state.", "The gap in r²SCAN is typically 20 to 30% too narrow, by our tests."], "caution": "Some of these results are doubtful; see the notes after them.", "structure": {"cell": {"a": 7.167, "c": 10.191}, "sites": [["Li", "4a", 0, 0, 0], ["Li", "4a", 0, 0, 0.4178], ["Li", "8b", 0, 0.1542, 0.1845], ["Li", "16c", 0.1861, 0.2456, 0.5476], ["N", "8b", 0, 0.269, 0.3759], ["Te", "4a", 0, 0, 0.7296]], "relaxed_in": "r²SCAN", "starting_structure": "a calculated one from the Materials Project"}, "values": {"host_band_gap_eV": 3.39, "stable_charges": null, "transition_levels": [{"charges": "+1/0", "above_valence_band_eV": 0.5, "below_conduction_band_eV": 2.89}, {"charges": "0/-1", "above_valence_band_eV": 0.79, "below_conduction_band_eV": 2.6}], "formation_energy_with_fermi_level_at_valence_band_top_eV": {"+1": 2.2, "0": 2.7, "-1": 3.49}, "formation_energy_with_fermi_level_in_mid_gap_eV": 1.8, "growth_for_these_energies": {"favours_the_defect": "most", "chemical_potentials_from_elements_at_0_K_eV": {"N": -1.03, "Te": -3.36}, "in_equilibrium_with": ["N₂ gas at 1000 K and 1 bar", "solid Li₃N from the Materials Project"]}, "opposite_growth": {"chemical_potentials_from_elements_at_0_K_eV": {"N": -1.92, "Te": -3.59}, "in_equilibrium_with": ["elemental Li", "solid Li₂Te from the Materials Project"], "adds_to_formation_energy_eV": 0.66}, "unpaired_electrons": {"+1": 2, "0": 1, "-1": 0}, "capture_of_a_carrier": {"charge_before": 0, "captures": "electron", "zero_phonon_line_eV": 2.6, "relaxation_energy_eV": 1.03, "mean_phonon_energy_meV": null, "huang_rhys_factor": null, "classical_barrier_to_nonradiative_capture_eV": null, "emission_peak_if_radiative_eV": 1.57, "emission_width_at_300_K_eV": 0.59}}, "ground_state": {"method": "r²SCAN", "program": "our DFT code", "energy_above_hull_meV_per_atom": 0, "magnetic_order": "none"}, "notes_on_the_results": {"notes": ["Aligned by the mean electrostatic potential, HSE06's valence-band top lies 0.53 eV below r²SCAN's, and its conduction-band bottom 0.10 eV below r²SCAN's, whose gap is 2.96 eV with the supercell's settings. These values leave out spin–orbit coupling, which narrows the ground state's gap by 0.04 eV. Unless it is said below, a deep level stays put while those edges move, so its depth changes by that edge's shift.", "At a charge of −1, it has 7 Li at 1.95 to 2.30 Å, where Te had 12 Li at 2.76 to 3.24 Å (of which 6 Li are now 3.67 to 4.30 Å away), and lies 1.1 Å off the site, and one Li atom has moved 1.0 Å towards the defect's site. At a charge of 0, with one unpaired electron and 70% of the atoms' spin on one N, it has 7 Li at 2.05 to 3.08 Å, where Te had 12 Li at 2.76 to 3.24 Å (of which 5 Li are now 3.53 to 4.13 Å away), and lies 1.0 Å off the site. At a charge of +1, with two unpaired electrons and 48% of the atoms' spin on one N, it has 5 Li at 2.05 to 2.12 Å, where Te had 12 Li at 2.76 to 3.24 Å (of which 7 Li are now 3.22 to 4.25 Å away), and lies 1.1 Å off the site.", "At a charge of 0 the defect can capture an electron from the conduction-band bottom, which frees 2.60 eV. The atoms then rearrange, by 8.3 amu^½ Å in mass-weighted distance, and give 1.03 eV to phonons, so the emission peaks at 1.57 eV. Of that relaxation, 0.27 eV is the correction for the cell's size, mostly for the ions' polarisation beyond it. The motion and its forces are only those within the cell. An atom moves by 1.5 Å or more, so that distance is too long if a like site lies nearer. By the forces that set off that motion, the phonons' mean energy is 39 meV, and so the Huang–Rhys factor is 26. That makes the band 0.47 eV wide at half its height in the cold, and 0.59 eV at 300 K. The two states' parabolas cross 0.59 eV up, which is the classical barrier to capture without light. Any error in HSE06's gap passes into these energies. One pair of parabolas doesn't describe so long a move, so the phonons' energy, the Huang–Rhys factor and the barrier can't be trusted. In our tests in GaN, this method's emission peaks were 0.15 to 0.9 eV too low.", "At a charge of +1 at least one starting structure didn't settle, or rearranged the whole cell, and is left out.", "A separate search, for the crystal's doping limits, found this defect lower, with a formation energy at the valence-band top of 5.97 eV at a charge of −2. So which charges are stable isn't settled, nor is any level or energy that this undercuts.", "These numbers aren't settled, and are only for information. The charges that came out stable are +1, 0 and −1.", "The level (+1/0) lies inside r²SCAN's own valence band, and would leave the gap if it moved with that edge to HSE06's. Each charge's spin was chosen at a k-point that splits degenerate levels, and in PBEsol unless another came close there, so a higher one may be the true one. Only the nearest neighbours are listed, so longer bonds may be left out. HSE06 often makes so wide a gap too narrow, by a few tenths of an eV or, in the widest, by over 2 eV, so levels may lie further from one edge or both than is given, and one just inside the true gap may be missed. The edges' error also passes into the formation energies of charged states, and of those with a shallow or localised carrier."], "on_the_method": {"known_error": "This sort of defect wasn't checked systematically, but donors' levels deeper than 0.1 eV were 0.4 eV from measured ones on average, and anion vacancies' 0.6 eV; formation energies were 0.5 eV off for Schottky and Frenkel pairs, nearly all in halides, and a like calculation of neutral oxygen vacancies was 0.8 eV off."}}, "run_times": {"this_property": ["Our DFT code, r²SCAN single point (22 atoms, 75 k-points): 12 s on 4 vCPUs (AMD EPYC).", "Our DFT code, HSE06 single point with band energies (22 atoms, 75 k-points, bands at 4 k-points): 1.8 min on 16 vCPUs (AMD EPYC).", "Our DFT code, r²SCAN single point with band energies (22 atoms, 75 k-points, bands at 4 k-points): 11 s on 4 vCPUs (AMD EPYC).", "Our DFT code, r²SCAN DFPT Γ-point phonons, permittivity and Born charges with their ground state (22 atoms, 75 k-points, further k-points of its own for the field's response): 39 s on 16 vCPUs (AMD EPYC).", "pydefect, finite-size charge corrections, 18 runs: 2 to 7 s each on 4 vCPUs (AMD EPYC), summing to 54 s.", "Its runs, timed or not, include those on the perfect crystal, and any on an element, but not those behind its hull of competing phases."]}}